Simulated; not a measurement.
{"formula": "Ti4In2C", "space_group": "I4_1/amd", "property": "electric field gradients and quadrupole couplings", "method": {"name": "r²SCAN", "program": "dft", "known_error": "In our tests on 74 crystals, none a known magnet or with a U, 83 quadrupole couplings lay typically 10% from the measured ones, but small ones can be far off, and in four salts with nearly degenerate d orbitals Fe's Mössbauer splittings were mostly 1.6 to 3 times too large."}, "notes": ["The gradients are for atoms at rest. Vzz is the tensor's principal value of largest size. A coupling is the size of eQVzz/h, for the isotope's tabulated quadrupole moment Q (Stone, IAEA, INDC(NDS)-0833, 2021). A site's number counts its element's sites in the structure's order.", "Spin–orbit coupling is left out, which can move the gradients at and beside In. In our tests it moved some heavy elements' by next to nothing, and Bi's in Bi₂Se₃ by over half.", "The gradients are those of the magnetic state, whose order, uneven filling of the orbitals or slight distortion can give a site a gradient or an asymmetry that the structure's symmetry forbids. Where it makes a site's atoms differ, the largest is given. An NQR line leaves out the hyperfine field of that order, which would split it.", "The remaining notes are on the crystal's structure and ground state.", "r²SCAN can give a metal moments that are too large, or that the real one lacks, and can choose the wrong order."], "caution": "Some of these results are doubtful; see the notes after them.", "values": {"sites": {"Ti1": {"Vzz_1e21_V_per_m2": -11.4, "asymmetry": 0.21, "isotope": "49Ti", "quadrupole_coupling_size_MHz": 68.1, "highest_NQR_line_MHz": 14.5}, "Ti2": {"Vzz_1e21_V_per_m2": -5.79, "asymmetry": 0.29, "isotope": "49Ti", "quadrupole_coupling_size_MHz": 34.6, "highest_NQR_line_MHz": 7.34}, "In": {"Vzz_1e21_V_per_m2": -7.68, "asymmetry": 0.85, "Vzz_axis": "at right angles to c", "isotope": "115In", "quadrupole_coupling_size_MHz": 143, "highest_NQR_line_MHz": 22.4}, "C": {"Vzz_1e21_V_per_m2": 0.42, "asymmetry": 0.0}}}, "structure": {"origin_choice": 2, "cell": {"a": 4.208, "c": 25.806}, "sites": [["Ti", "8e", 0, 0.25, 0.1228], ["Ti", "8e", 0, 0.25, 0.7919], ["In", "8e", 0, 0.25, 0.2945], ["C", "4a", 0, 0.75, 0.125]], "relaxed_in": "r²SCAN", "starting_structure": "a calculated one, made by putting other elements into a structure from the Materials Project or the Crystallography Open Database and relaxing it with the learned potential PET-OMat"}, "ground_state": {"method": "r²SCAN", "program": "dft", "energy_above_hull_meV_per_atom": 29, "magnetic_order": "ferromagnetic"}, "notes_on_the_results": {"notes": ["By Löwdin's projections, In's p orbital along the axis of Vzz holds 0.99 electrons, and the two across it 0.85 each on average. These counts move charge from anions to cations, so they compare only between sites with like neighbours, and to about 0.03 electron. In our tests an imbalance of under 0.2 electron followed the gradient poorly.", "At Ti1, Ti2 and C, a coarser mesh of k-points may change the gradient by up to a quarter, or by 0.04 × 10²¹ V/m² where it is small.", "Where the asymmetry is near 1, Vzz's sign and axis say little."]}, "run_times": {"this_property": ["r²SCAN single point with electric field gradients, 2 runs (14 atoms, spin-polarised): 22 s (400 k-points) and 43 s (1,125 k-points) on 16 vCPUs (AMD EPYC).", "r²SCAN single point (14 atoms, 400 k-points, spin-polarised): 27 s on 16 vCPUs (AMD EPYC).", "Together these used 25 vCPU-minutes."]}}